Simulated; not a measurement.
{"formula": "Ca5Ag2Bi5", "space_group": "C2/m", "property": "plasma frequency and Fermi velocity", "method": {"name": "r²SCAN+rVV10", "program": "The DFT code and BoltzTraP2 26.3.1", "known_error": "In our tests on 28 metals, its plasma frequencies missed the measured ones by 13% in the median and were mostly too high, most of all in the magnets Fe and FeSn, at 1.7 and 2.6 times the measured."}, "notes": ["BoltzTraP2 interpolated the bands from 457 irreducible k-points. The sums over the Fermi surface are at 300 K, without spin–orbit coupling. The plasma frequency is Drude's, unscreened. All electrons are taken to have one mean free path λ, which isn't calculated. Correlations that make electrons heavier are left out."], "values": {"plasma_frequency_eV": 2.27, "rms_fermi_velocity_1e5_m_per_s": 4.53, "resistivity_times_mean_free_path_1e-16_ohm_m2": 47.4, "lowest_plasma_frequency_eV": 1.72, "highest_plasma_frequency_eV": 3.07, "resistivity_times_mean_free_path_along_best_axis_1e-16_ohm_m2": 28.0, "resistivity_times_mean_free_path_along_worst_axis_1e-16_ohm_m2": 82.5}, "structure": {"cell": {"a": 16.623, "b": 4.64, "c": 11.731, "beta": 129.34}, "sites": [["Ca", "2a", 0, 0, 0], ["Ca", "4i", 0.1058, 0, 0.4071], ["Ca", "4i", 0.1847, 0, 0.8146], ["Ag", "4i", 0.3675, 0, 0.7927], ["Bi", "2d", 0, 0.5, 0.5], ["Bi", "4i", 0.2581, 0, 0.3293], ["Bi", "4i", 0.4285, 0, 0.1256]], "relaxed_in": "r²SCAN+rVV10", "starting_structure": "a calculated one from the Alexandria database"}, "ground_state": {"method": "r²SCAN+rVV10", "program": "dft", "energy_above_hull_meV_per_atom": 53, "magnetic_order": "none"}, "notes_on_the_results": {"notes": ["The plasma frequency is 3.07 eV at 17° from c, 1.74 along b and 1.72 at 17° from the normal to the bc plane, with a root mean square of 2.27. On their own k-mesh, these sums have 0.28 states per eV and atom at the Fermi level.", "The resistivity times λ is 28.0 × 10⁻¹⁶ Ω m² at 18° from c, 64.8 at 18° from the normal to the bc plane and 82.5 along b, with a harmonic mean of 47.4."]}, "run_times": {"this_property": ["r²SCAN+rVV10 single point with band energies, 5 runs (12 atoms, 135 k-points): from 22 s (bands at 69 k-points) to 1.9 min (bands at 320 k-points) on 16 vCPUs (Intel Xeon), summing to 5.2 min.", "BoltzTraP2, band interpolation and Boltzmann transport, 3 runs (12 atoms, 4 bands): from 2 s (182 irreducible k-points) to 3 s (457 irreducible k-points) on 4 vCPUs, summing to 8 s.", "Together these used 83 vCPU-minutes."]}}